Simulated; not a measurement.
{"material": "amorphous B₄₀Mo₃₄W₁₆Si₁₀", "nominal_atomic_percent": {"B": 40.0, "Mo": 34.0, "Si": 10.0, "W": 16.0}, "how_its_cells_were_made": "The learned potential PET-MAD-S 1.6 cooled 6 melts of about 100 atoms (starting temperature 4100 to 4500 K) at 110 to 120 K/ps, with its pressure corrected to DFT's, to 45% of their starting temperature, and then to 300 K in a few ps. VASP, in r²SCAN at one k-point, without spin, then relaxed each glass's atoms and volume at 0 K. So fast a quench leaves more disorder than a real glass has, and the composition may really crystallise or unmix.", "cell": "Number 1 of 6. One cell's values scatter about the glass's.", "atoms_in_the_cell": {"B": 40, "Mo": 34, "Si": 10, "W": 16}, "structure": {"method": "A learned potential's quench, relaxed in r²SCAN by VASP.", "cubic_cell_side_angstrom": 10.529, "positions_angstrom": {"B": [[0.12, 0.68, 6.17], [1.42, 4.37, 9.66], [7.57, 3.7, 0.85], [6.56, 10.2, 5.21], [4.66, 3.19, 2.12], [5.78, 1.26, 7.73], [0.39, 9.12, 2.76], [7.71, 4.31, 9.71], [6.25, 8.56, 0.02], [7.23, 6.75, 7.52], [2.15, 10.27, 9.87], [7.2, 5.8, 9.19], [9.1, 1.98, 8.53], [6.27, 1.17, 5.96], [4.91, 2.2, 0.69], [9.6, 10.02, 6.72], [1.59, 2.83, 8.91], [2.33, 2.86, 7.29], [9.03, 3.04, 4.91], [8.32, 4.21, 5.92], [4.52, 3.61, 3.94], [9.15, 1.06, 9.96], [7.09, 6.85, 2.92], [8.75, 1.67, 1.08], [1.8, 6.03, 9.24], [9.7, 9.13, 8.12], [6.3, 9.15, 8.85], [1.76, 1.48, 10.15], [0.61, 3.41, 1.43], [5.4, 2.91, 8.21], [9.58, 9.68, 9.73], [8.38, 5.6, 3.31], [4.72, 3.0, 9.74], [7.54, 7.98, 1.11], [10.36, 1.88, 1.9], [3.74, 7.31, 3.29], [1.43, 8.24, 6.74], [1.42, 1.89, 1.31], [7.93, 9.53, 4.3], [9.98, 5.9, 2.65]], "Mo": [[6.73, 3.28, 4.75], [0.98, 8.33, 9.3], [7.83, 10.15, 0.55], [9.9, 7.38, 6.75], [2.33, 1.0, 6.05], [10.02, 5.13, 4.89], [2.9, 3.29, 0.46], [3.99, 9.02, 9.83], [10.33, 2.75, 6.83], [6.86, 2.12, 9.86], [4.67, 0.58, 4.25], [5.66, 4.81, 10.52], [3.24, 0.57, 1.28], [1.01, 5.58, 0.92], [7.75, 8.69, 6.35], [9.25, 0.11, 2.86], [2.8, 2.31, 3.26], [1.32, 7.06, 3.35], [6.64, 2.01, 2.13], [5.89, 8.34, 4.2], [8.52, 0.89, 5.32], [3.55, 5.12, 2.47], [7.86, 0.05, 8.21], [3.17, 7.05, 7.72], [6.28, 4.76, 2.76], [9.05, 7.75, 3.75], [2.19, 8.39, 1.36], [9.64, 3.51, 10.18], [3.59, 1.38, 8.72], [5.05, 9.86, 6.99], [7.45, 2.69, 7.24], [5.39, 7.17, 1.51], [0.45, 9.41, 4.94], [8.22, 7.85, 9.22]], "Si": [[6.72, 10.2, 2.82], [3.37, 6.4, 0.04], [4.26, 9.22, 2.55], [5.43, 7.42, 6.49], [1.64, 6.48, 5.74], [10.15, 6.14, 9.55], [5.49, 0.19, 0.23], [2.61, 9.64, 7.74], [1.14, 4.43, 3.14], [2.2, 10.36, 3.54]], "W": [[0.96, 4.87, 7.56], [4.49, 2.65, 6.12], [3.15, 8.56, 5.16], [9.01, 3.46, 2.64], [5.42, 7.0, 9.07], [0.38, 1.91, 4.29], [9.86, 8.07, 1.08], [7.39, 6.14, 5.26], [2.34, 4.02, 5.34], [4.45, 5.66, 4.97], [8.76, 5.13, 7.78], [3.57, 4.42, 8.46], [0.38, 0.0, 0.73], [8.31, 5.86, 1.06], [5.88, 4.93, 7.22], [0.4, 0.61, 8.46]]}}, "density": {"method": "The volume that VASP's r²SCAN gave after the learned potential's quench.", "known_error": "Against 31 measured amorphous metals it was 3% high on average, and its root-mean-square error in a change was 9%.", "g_per_cm3": 9.84}, "resistivity": {"method": "Calculated by the Kubo–Greenwood formula, in r²SCAN without spin, by our plane-wave PAW DFT code, at 500 eV on a shifted 3×3×3 mesh. The formula's delta function is broadened to a half-width of 0.1 eV at 1/e of its height. The conductivity is averaged over the axes. The structure is VASP's relaxed one, with no thermal motion, so the temperature enters only by the Fermi function. Spin–orbit coupling, localisation beyond the cell, and a real sample's impurities, voids and surfaces are left out.", "known_error": "It narrowly missed our bar on 93 measured amorphous metals with under 40% of Mn, Fe and Co. It was about 10% low on average, and the root-mean-square error of the logarithm was 26% (32% among films), against 53% for one constant. By a split made afterwards, the 71 that are based on transition metals give 21% against 28%, with 83% of clearly different pairs in the right order, where our bar is 85%. All ten that measure over 300 µΩ cm came out at 0.4 to 0.7 of that. Only one of the 93 held nitrogen, and none was a boride or phosphide of an early transition metal.", "cautions": ["Some of these results are doubtful; see the notes after them."], "at_300_k_microohm_cm": 163.0, "at_other_broadenings_microohm_cm": {"0.05 eV": 174.0, "0.2 eV": 160.0, "0.4 eV": 149.0}, "notes_on_the_results": {"cautions": ["In this cell, the program found no broadening at which the conductivity is level at 300 K.", "Among the checked alloys that were calculated at 100 to 200 µΩ cm, one constant did as well as this method (22%), so a small difference from another such alloy may not be real."]}}, "density_of_states": {"method": "Our sums over the same levels, in r²SCAN without spin, by our plane-wave PAW DFT code, each broadened by exp(−x²/s²) with s = 0.15 eV, and counting both spins.", "known_error": "It wasn't checked against measurements. A measured Sommerfeld coefficient is larger than the bare one, by the electrons' coupling to vibrations and spins.", "at_the_fermi_level_per_ev_and_atom": 0.44}, "run_times": ["r²SCAN ground state and Kubo–Greenwood sums in our DFT code (100 atoms): 111 s on 16 vCPUs (AMD EPYC)."]}